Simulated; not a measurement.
{"material": "amorphous Si₅₃B₃₆Zr₁₁ oxide", "family": "silicate glasses and oxynitrides", "design": {"base": "Si", "second": "Zr", "second_percent": 11, "third": "B", "third_percent": 36, "fourth": null, "fourth_percent": 0, "nitrogen": 0}, "nominal_atomic_percent": {"B": 12.77, "O": 64.54, "Si": 18.79, "Zr": 3.9}, "method": "One cell of this glass, which learned potentials quenched from the melt and DFT then relaxed. One cell's values scatter about the glass's. Springs kept the hot anions from pairing. So fast a quench leaves more disorder than a real glass has, and the composition may really crystallise or unmix. VASP then calculated the cells in r²SCAN+rVV10 at one k-point, without spin. A cell counts as relaxed if no force is over 0.15 eV/Å. A learned potential proposes how the ions follow a strain or a field, and directions in which it slides are pinned. That can leave one cell's modulus a fifth too high. The moduli are Voigt's averages, an upper bound. Neighbours are counted within 1.32 times the cation's usual distance to its three nearest anions, and their means are over the cations. The mean bond length averages each kind of bond's median. The formation energy is from the elements' crystals and molecules, whose runs had their own cutoff and k-meshes, with no correction. The electrons' responses are plain r²SCAN's. The spectrum is of independent electrons on a finer mesh, with the empty bands raised by HSE06's shift. Tauc's line is fitted where α is 30,000 to 100,000 per cm, and no gap is given where it ends well below the cells' lowest transitions. The index is at 633 nm, from ε∞ in a finite field, with that spectrum's dispersion.", "check_against_measurements": {"summary": "Against measurements on dense films and bulk glasses of oxides and oxynitrides, this method's mean error, and its root-mean-square error in a change, were: density 1% low and 5% (45 cases); Young's modulus 18% low and 21% (29 cases); index 1% high and 3% (34 cases); dielectric constant κ 3% low and 37% (76 cases); Tauc gap 13% low and 23% (31 cases, and 1 with no value). Over amorphous materials of all sorts, they were 1% high and 2% for 50 bond lengths, and 1% high and 13% for 53 coordination numbers. No formation energy or thermal conductivity was compared.", "properties": {"density": {"bar": "met", "least_change_taken_as_resolved": "12%"}, "Young's modulus": {"bar": "missed, with an error in a change of 21% (23% among films), against a bar of 11% and 64% for predicting no change", "least_change_taken_as_resolved": "26%"}, "refractive index": {"bar": "missed, with an error in a change of 4.1% among films, against a bar of 3.5% and 19% for predicting no change", "least_change_taken_as_resolved": "7%"}, "dielectric constant κ": {"bar": "missed, with an error in a change of 37% (45% among films), against a bar of 15% and 90% for predicting no change", "least_change_taken_as_resolved": "57%"}, "Tauc gap": {"bar": "missed, with an error in a change of 23%, against a bar of 9% and 39% for predicting no change", "least_change_taken_as_resolved": "26%"}, "mean bond length": {"bar": "missed, with an error in a change of 2.7% among films, against a bar of 2% and 22% for predicting no change", "least_change_taken_as_resolved": "4%"}, "mean coordination number": {"bar": "missed, with an error in a change of 13% (15% among films), against a bar of 10% and 69% for predicting no change", "least_change_taken_as_resolved": "17%"}}}, "atoms_in_the_cell": {"B": 14, "O": 65, "Si": 19, "Zr": 3}, "density_g_per_cm3": 2.359, "youngs_modulus_gpa": 57.669, "mean_coordination": 3.75, "mean_bond_length_angstrom": 1.578, "formation_energy_ev_per_atom": -2.878, "static_dielectric_constant": 4.359, "refractive_index": 1.522, "tauc_gap_ev": 6.236, "bulk_modulus_gpa": 33.22, "shear_modulus_gpa": 23.817, "electronic_dielectric_constant": 2.286, "hse06_gap_between_levels_at_gamma_ev": 6.699, "failures": [], "structure_from_the_learned_potential": {"cubic_cell_side_angstrom": 11.218, "positions_angstrom": {"B": [[6.088, 0.739, 5.773], [6.186, 8.282, 7.894], [5.772, 4.633, 5.53], [2.46, 9.803, 6.497], [7.072, 1.217, 3.633], [9.538, 6.833, 0.667], [2.296, 3.853, 11.164], [2.808, 0.316, 4.763], [0.512, 2.569, 8.589], [2.978, 2.903, 8.944], [0.343, 8.806, 5.792], [8.596, 0.581, 5.382], [5.56, 7.326, 2.641], [1.957, 4.347, 2.506]], "O": [[10.32, 5.791, 0.248], [5.241, 7.332, 8.054], [9.197, 8.431, 3.486], [2.972, 6.506, 5.439], [9.885, 9.895, 8.43], [1.354, 9.141, 10.077], [9.622, 8.03, 0.039], [0.18, 2.925, 5.195], [2.516, 4.007, 5.889], [8.312, 1.205, 4.157], [4.932, 4.972, 4.51], [0.975, 1.081, 1.739], [3.123, 10.646, 0.246], [2.271, 1.369, 5.471], [0.784, 9.77, 1.278], [5.522, 4.799, 8.693], [4.817, 8.856, 10.458], [4.596, 1.857, 1.212], [8.837, 5.935, 4.229], [4.685, 11.214, 9.323], [1.392, 8.972, 6.653], [2.14, 3.098, 3.45], [2.716, 5.405, 3.024], [0.161, 9.556, 4.677], [6.95, 1.326, 2.289], [2.866, 8.072, 0.762], [4.15, 6.377, 10.296], [10.313, 3.117, 0.551], [10.618, 7.879, 6.1], [7.472, 0.049, 9.022], [5.411, 7.277, 1.273], [10.728, 2.928, 7.732], [8.921, 10.334, 5.243], [7.53, 8.211, 7.977], [1.148, 4.469, 10.823], [5.476, 3.563, 6.328], [5.012, 0.585, 6.611], [8.968, 3.648, 5.717], [0.598, 4.623, 2.193], [2.636, 3.708, 1.286], [4.113, 2.608, 8.27], [6.776, 7.374, 3.252], [7.347, 0.456, 6.255], [8.683, 6.586, 1.694], [5.8, 9.583, 7.497], [4.447, 7.316, 3.43], [3.281, 0.49, 3.516], [10.142, 10.793, 2.806], [5.757, 10.868, 0.568], [10.83, 7.042, 8.645], [0.765, 5.711, 6.733], [6.737, 1.88, 10.93], [2.824, 10.277, 5.28], [0.318, 1.91, 9.767], [5.953, 1.102, 4.464], [10.213, 0.404, 0.282], [3.184, 10.093, 7.608], [3.167, 5.668, 7.923], [8.984, 2.036, 9.76], [9.615, 1.165, 6.189], [6.907, 5.347, 5.794], [9.293, 5.871, 6.873], [6.786, 2.516, 8.383], [3.112, 3.25, 10.264], [1.807, 2.836, 8.251]], "Si": [[2.019, 9.392, 0.295], [10.696, 6.607, 7.119], [2.34, 5.483, 6.533], [7.464, 1.587, 9.524], [1.773, 2.855, 5.046], [4.519, 6.059, 8.745], [11.151, 4.504, 0.722], [4.298, 7.594, 0.139], [4.61, 10.431, 10.748], [11.118, 11.127, 1.564], [8.509, 5.198, 5.638], [4.653, 10.726, 7.776], [5.499, 3.363, 7.94], [10.233, 1.861, 10.74], [3.745, 6.018, 4.086], [10.17, 2.678, 6.221], [8.369, 7.084, 3.181], [9.892, 9.767, 4.034], [6.026, 1.209, 0.982]], "Zr": [[10.692, 8.646, 9.699], [2.836, 1.652, 2.032], [8.161, 10.115, 7.586]]}}, "structure_relaxed_by_dft": {"cubic_cell_side_angstrom": 11.205, "positions_angstrom": {"B": [[6.074, 0.747, 5.752], [6.177, 8.267, 7.869], [5.75, 4.618, 5.512], [2.453, 9.784, 6.504], [7.08, 1.225, 3.615], [9.528, 6.832, 0.665], [2.302, 3.848, 11.152], [2.807, 0.31, 4.761], [0.521, 2.557, 8.575], [2.985, 2.884, 8.932], [0.335, 8.788, 5.811], [8.588, 0.59, 5.386], [5.551, 7.321, 2.648], [1.953, 4.338, 2.506]], "O": [[10.312, 5.792, 0.245], [5.226, 7.323, 8.037], [9.186, 8.418, 3.492], [2.946, 6.508, 5.44], [9.88, 9.895, 8.41], [1.379, 9.14, 10.054], [9.618, 8.042, 0.047], [0.177, 2.901, 5.187], [2.498, 4.007, 5.89], [8.317, 1.21, 4.156], [4.898, 4.967, 4.506], [0.968, 1.085, 1.733], [3.129, 10.648, 0.251], [2.284, 1.37, 5.472], [0.782, 9.76, 1.267], [5.517, 4.792, 8.663], [4.812, 8.853, 10.445], [4.613, 1.879, 1.226], [8.828, 5.922, 4.229], [4.692, 0.012, 9.313], [1.383, 8.952, 6.675], [2.14, 3.09, 3.449], [2.698, 5.409, 3.022], [0.16, 9.533, 4.686], [6.979, 1.334, 2.268], [2.867, 8.068, 0.768], [4.148, 6.368, 10.285], [10.302, 3.112, 0.534], [10.583, 7.874, 6.126], [7.466, 0.042, 8.997], [5.405, 7.269, 1.277], [10.72, 2.935, 7.729], [8.919, 10.322, 5.249], [7.527, 8.192, 7.946], [1.155, 4.471, 10.808], [5.469, 3.539, 6.305], [4.999, 0.59, 6.591], [8.956, 3.642, 5.716], [0.592, 4.612, 2.186], [2.638, 3.708, 1.288], [4.126, 2.589, 8.267], [6.767, 7.364, 3.261], [7.331, 0.46, 6.242], [8.677, 6.578, 1.696], [5.79, 9.574, 7.484], [4.434, 7.317, 3.436], [3.272, 0.484, 3.503], [10.134, 10.776, 2.808], [5.761, 10.865, 0.571], [10.792, 7.032, 8.67], [0.744, 5.707, 6.748], [6.728, 1.882, 10.894], [2.805, 10.26, 5.282], [0.329, 1.884, 9.752], [5.95, 1.111, 4.438], [10.193, 0.394, 0.276], [3.185, 10.082, 7.61], [3.156, 5.654, 7.919], [8.984, 2.028, 9.734], [9.601, 1.162, 6.208], [6.887, 5.331, 5.775], [9.257, 5.859, 6.881], [6.796, 2.509, 8.347], [3.112, 3.229, 10.256], [1.816, 2.821, 8.235]], "Si": [[2.029, 9.391, 0.295], [10.658, 6.596, 7.139], [2.318, 5.481, 6.535], [7.464, 1.582, 9.494], [1.773, 2.848, 5.044], [4.511, 6.051, 8.731], [11.134, 4.501, 0.713], [4.298, 7.586, 0.139], [4.617, 10.431, 10.734], [11.1, 11.114, 1.56], [8.489, 5.188, 5.635], [4.654, 10.721, 7.765], [5.501, 3.351, 7.919], [10.228, 1.851, 10.72], [3.721, 6.023, 4.086], [10.158, 2.677, 6.223], [8.358, 7.072, 3.182], [9.884, 9.75, 4.035], [6.037, 1.221, 0.975]], "Zr": [[10.693, 8.661, 9.699], [2.841, 1.649, 2.021], [8.158, 10.099, 7.553]]}}, "run_times": ["melt and quench on the learned potential PET-MAD-S 1.6 (with VASP's single points, to correct its pressure), 6 runs (96 to 101 atoms): 3,703 to 5,722 s each on 4 vCPUs (AMD EPYC, Intel Xeon).", "r²SCAN+rVV10 relaxation in VASP, 6 runs (96 to 101 atoms): 261 to 1,079 s each on 16 vCPUs (AMD EPYC, Intel Xeon).", "r²SCAN response to a field in VASP, 4 runs (96 to 101 atoms): 619 to 2,429 s each on 16 vCPUs (AMD EPYC, Intel Xeon).", "r²SCAN+rVV10 force constants in VASP, 4 runs (96 to 101 atoms): 506 to 676 s each on 16 vCPUs (AMD EPYC).", "r²SCAN+rVV10 elastic constants in VASP, 6 runs (96 to 101 atoms): 584 to 1,042 s each on 16 vCPUs (AMD EPYC, Intel Xeon).", "HSE06 levels in VASP, 4 runs (96 to 101 atoms): 96 to 168 s each on 16 vCPUs (AMD EPYC, Intel Xeon).", "r²SCAN optical spectrum in VASP, 4 runs (96 to 101 atoms): 348 to 851 s each on 16 vCPUs (AMD EPYC).", "r²SCAN response to a field in VASP (again, by damped steps, as the Born charges had missed their sum rule), 2 runs (96 to 101 atoms): 1,397 to 1,706 s each on 16 vCPUs (AMD EPYC, Intel Xeon)."]}